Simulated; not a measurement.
{"series": "Rh(C2H5)Cl2* + H* → RhCl2* + C2H6*, on the clean faces of conductors", "what_changes": "the face", "about": "These values are gathered from the members' own records, and the series may have further members that aren't given here. A pair of members is compared in the methods that have both. The methods disagree on it if two put it in opposite orders, each by more than any stated margin, and it's otherwise too close to tell if one is within that margin. Signs are counted likewise. A percentage is null where the mean size is within the margin. Agreement between methods doesn't show that they're right.", "quantities": [{"quantity": "the reaction's energy, in eV", "methods_and_checks": ["Plane-wave PAW DFT. rev-vdW-DF2 made the structures and vibrations, from starts that learned potentials proposed, and r²SCAN+rVV10, optB88-vdW and RPBE are single points on those structures. optB88-vdW is close kin to rev-vdW-DF2, so their agreement shows little, and RPBE has no dispersion, so it binds large fragments too weakly. A star marks what is adsorbed. Each fragment is alone in its cell on a clean face, where a film that grows is crowded and rough. Energies are electronic, with no zero-point energy unless they say so. Against 9 binding energies of H, O and small molecules on Ru, Rh and Ir, derived from measurements, the mean absolute error was 0.33 eV (29% of the mean size) in rev-vdW-DF2, 0.49 (43%) in r²SCAN+rVV10, 0.33 (29%) in optB88-vdW and 0.29 (25%) in RPBE. In rev-vdW-DF2, all of them were too strong. RPBE's error is mostly that of NH₃ and two alkanes, which it binds too weakly or not at all. In rev-vdW-DF2, 7 differences between them of over 0.2 eV (0.61 on average) were 25% off, and 100% had the right sign. So rev-vdW-DF2 missed our pass mark (0.2 eV and 25%, with differences under 50% off and 85% right in sign). Trends between faces are barely tested. No measured case had a halogen, a precursor or a large ligand, or was on Mo or a compound. In all 26 whole reactions that were checked against tabulated enthalpies (of metal halides, carbonyls and RuO₄), all four methods put the way from the gaseous precursor to the film too far uphill, by a mean 1.6 to 1.9 eV a molecule (47% to 57% of the mean size). Their spread doesn't show this error, and how it's shared among the steps is unknown."], "members": [{"member": "Rh(111)", "rev-vdW-DF2": -0.05, "r²SCAN+rVV10": 0.05, "optB88-vdW": -0.15, "RPBE": -0.35}, {"member": "RhAl(110)", "rev-vdW-DF2": -0.38, "r²SCAN+rVV10": -0.34, "optB88-vdW": -0.47, "RPBE": -0.61}], "agreement": {"margin": 0.05, "all methods but RPBE": {"on_each_member's_sign": {"agree": 1, "disagree": 0, "too_close_to_tell": 1}, "on_each_pair's_order": {"agree": 1, "disagree": 0}}, "all methods": {"on_each_member's_sign": {"agree": 1, "disagree": 0, "too_close_to_tell": 1}, "on_each_pair's_order": {"agree": 1, "disagree": 0}}, "r²SCAN+rVV10 against rev-vdW-DF2": {"on_each_member's_sign": {"agree": 1, "disagree": 0, "too_close_to_tell": 1}, "on_each_pair's_order": {"agree": 1, "disagree": 0}, "mean_difference": 0.07, "mean_absolute_difference_as_percent_of_the_mean_size": 32.6, "mean_absolute_difference_in_changes_between_members_as_percent_of_their_mean_size": 18.2}, "optB88-vdW against rev-vdW-DF2": {"on_each_member's_sign": {"agree": 1, "disagree": 0, "too_close_to_tell": 1}, "on_each_pair's_order": {"agree": 1, "disagree": 0}, "mean_difference": -0.095, "mean_absolute_difference_as_percent_of_the_mean_size": 44.2, "mean_absolute_difference_in_changes_between_members_as_percent_of_their_mean_size": 3.0}, "RPBE against rev-vdW-DF2": {"on_each_member's_sign": {"agree": 1, "disagree": 0, "too_close_to_tell": 1}, "on_each_pair's_order": {"agree": 1, "disagree": 0}, "mean_difference": -0.265, "mean_absolute_difference_as_percent_of_the_mean_size": 123.3, "mean_absolute_difference_in_changes_between_members_as_percent_of_their_mean_size": 21.2}}}, {"quantity": "the barrier, as the rise from the reactants to the highest of them, the top and the products, in eV", "methods_and_checks": ["Plane-wave PAW DFT. rev-vdW-DF2 made the structures and vibrations, from starts that learned potentials proposed, and r²SCAN+rVV10, optB88-vdW and RPBE are single points on those structures. optB88-vdW is close kin to rev-vdW-DF2, so their agreement shows little, and RPBE has no dispersion, so it binds large fragments too weakly. A star marks what is adsorbed. Each fragment is alone in its cell on a clean face, where a film that grows is crowded and rough. Energies are electronic, with no zero-point energy unless they say so. Against 15 barriers of small molecules on Ru, Rh, Ir and NiAl, derived from measurements (three are those of functionals that match molecular beams, one of them RPBE), the mean absolute error was 0.41 eV (46% of the mean size) in rev-vdW-DF2, 0.50 (55%) in r²SCAN+rVV10, 0.35 (39%) in optB88-vdW and 0.16 (18%) in RPBE. On average rev-vdW-DF2 put the 7 from the gas 0.56 eV (77%) too low, the 5 splittings on the surface 0.29 eV (31%) too low and the 3 recombinations 0.28 eV (22%) too high. In rev-vdW-DF2, 29 differences between them of over 0.2 eV (0.87 on average) were 58% off, and 86% had the right sign. So rev-vdW-DF2 missed our pass mark (0.2 eV and 25%, with differences under 50% off and 85% right in sign). RPBE met it. Trends between faces are barely tested. No measured case had a halogen, a precursor or a large ligand, or was on Mo or a silicide. In all 26 whole reactions that were checked against tabulated enthalpies (of metal halides, carbonyls and RuO₄), all four methods put the way from the gaseous precursor to the film too far uphill, by a mean 1.6 to 1.9 eV a molecule (47% to 57% of the mean size). Their spread doesn't show this error, and how it's shared among the steps is unknown."], "members": [{"member": "Rh(111)", "rev-vdW-DF2": 0.77, "r²SCAN+rVV10": 0.83, "optB88-vdW": 0.8, "RPBE": 0.63}, {"member": "RhAl(110)", "rev-vdW-DF2": 0.83, "r²SCAN+rVV10": 0.84, "optB88-vdW": 0.83, "RPBE": 0.81}], "agreement": {"margin": 0.05, "all methods but RPBE": {"on_each_member's_sign": {"agree": 2, "disagree": 0}, "on_each_pair's_order": {"agree": 0, "disagree": 0, "too_close_to_tell": 1}}, "all methods": {"on_each_member's_sign": {"agree": 2, "disagree": 0}, "on_each_pair's_order": {"agree": 0, "disagree": 0, "too_close_to_tell": 1}}, "r²SCAN+rVV10 against rev-vdW-DF2": {"on_each_member's_sign": {"agree": 2, "disagree": 0}, "on_each_pair's_order": {"agree": 0, "disagree": 0, "too_close_to_tell": 1}, "mean_difference": 0.035, "mean_absolute_difference_as_percent_of_the_mean_size": 4.4, "mean_absolute_difference_in_changes_between_members_as_percent_of_their_mean_size": 83.3}, "optB88-vdW against rev-vdW-DF2": {"on_each_member's_sign": {"agree": 2, "disagree": 0}, "on_each_pair's_order": {"agree": 0, "disagree": 0, "too_close_to_tell": 1}, "mean_difference": 0.015, "mean_absolute_difference_as_percent_of_the_mean_size": 1.9, "mean_absolute_difference_in_changes_between_members_as_percent_of_their_mean_size": 50.0}, "RPBE against rev-vdW-DF2": {"on_each_member's_sign": {"agree": 2, "disagree": 0}, "on_each_pair's_order": {"agree": 1, "disagree": 0}, "mean_difference": -0.08, "mean_absolute_difference_as_percent_of_the_mean_size": 10.0, "mean_absolute_difference_in_changes_between_members_as_percent_of_their_mean_size": 200.0}}}]}